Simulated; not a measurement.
{"fragment": "CH3C", "formula": "C2H3", "face": "θ-CuAl₂(001)", "about": "Part of a network of reactions for the thermal atomic layer deposition of CuAl2 on itself. The slab was cut from the crystal at rev-vdW-DF2's lattice (a = 6.044, c = 4.870 Å), and is 7.1 Å thick, with its lowest 55% of atoms held and Al outermost. In rev-vdW-DF2 it had the lowest surface energy of 29 endings of 9 low-index faces that aren't polar, each in its smallest cell, at chemical potentials midway between those of the film's equilibria with its two neighbouring solids. In rev-vdW-DF2's tests of this slab with Cl, CO and an adatom, a finer k-mesh than the energies' moved an energy of adsorption by up to 0.07 eV (5.8%), a wider cell (where the site was the same) by 0.02 eV (1.8%), and more held layers by 0.10 eV (8.0%), where the percentages are of those energies' mean size. The film is taken to be this form of the crystal, though it may grow in another, or be amorphous.", "method": "Plane-wave PAW DFT. rev-vdW-DF2 made the structures and vibrations, from starts that learned potentials proposed, and r²SCAN+rVV10, optB88-vdW and RPBE are single points on those structures. optB88-vdW is close kin to rev-vdW-DF2, so their agreement shows little, and RPBE has no dispersion, so it binds large fragments too weakly. A star marks what is adsorbed. Each fragment is alone in its cell on a clean face, where a film that grows is crowded and rough. Energies are electronic, with no zero-point energy unless they say so. The slab is Al64Cu24, with its lowest 48 atoms held, in a cell of 1.46 nm² by 22.5 Å, with a dipole correction. Its k-mesh is 3×3 for structures and 3×3 for energies, which are extrapolated from a Gaussian smearing of 0.2 eV. Each energy had a search for lower electronic states. rev-vdW-DF2's also tested for a magnet, and the other methods have spin only where it found one. Free molecules and solids were relaxed in rev-vdW-DF2 too, in cells and meshes of their own, and each method has one cutoff for them and the slab. Atoms count as bonded within 1.22 times the sum of their covalent radii plus 0.1 Å, and hollows of different stacking aren't told apart. Wavenumbers are with the slab held still, so by the reduced mass the stretch of a bond to one of its atoms is too low, by up to about half where that atom is much the lighter.", "search": "The learned potential PET-MAD relaxed 40 starts, which were made by docking it at random sites. It then tried 16 changes to the lowest. Another learned potential relaxed 96 more starts. DFT relaxed 2 of the proposed structures.", "known_errors": ["Against 9 binding energies of H, O and small molecules on Ru, Rh and Ir, derived from measurements, the mean absolute error was 0.33 eV (29% of the mean size) in rev-vdW-DF2, 0.49 (43%) in r²SCAN+rVV10, 0.33 (29%) in optB88-vdW and 0.29 (25%) in RPBE. In rev-vdW-DF2, all of them were too strong. RPBE's error is mostly that of NH₃ and two alkanes, which it binds too weakly or not at all. In rev-vdW-DF2, 7 differences between them of over 0.2 eV (0.61 on average) were 25% off, and 100% had the right sign. So rev-vdW-DF2 missed our pass mark (0.2 eV and 25%, with differences under 50% off and 85% right in sign). Trends between faces are barely tested. No measured case had a halogen, a precursor or a large ligand, or was on Mo or a compound.", "A random 75 early fragments were searched again, about three times as hard and from another seed. In rev-vdW-DF2 that found a state over 0.1 eV lower (3% of a mean formation energy) in 6 of them, by at most 0.8 eV. The larger ones among them had had about 50 to 65 starts on PET-MAD, where later ones have 112."], "formation_energy_eV": {"reaction": "2 CH4(g) → CH3C* + 2.5 H2(g)", "rev-vdW-DF2": 1.51, "r²SCAN+rVV10": 1.7, "optB88-vdW": 1.39, "RPBE": 1.96, "range": "0.57 eV, 35% of their mean size (0.31 eV without RPBE)", "signs": "agree"}, "in_rev-vdW-DF2": {"bonded": "C to 3 Al", "bonds_to_the_slab_Å": {"C1–Al(s)": [2.0, 2.0, 2.03]}, "own_bonds_Å": {"C1–C2": 1.53, "C2–H3": 1.1, "C2–H4": 1.1, "C2–H5": 1.1}, "bader_charge_e": -1.98, "bader_charges_e": {"C1": -1.99, "C2": 0.04, "H3": -0.01, "H4": -0.02, "H5": -0.01}, "work_function_eV": {"clean": 4.06, "with_it": 4.05}, "largest_move_of_a_slab_atom_Å": 0.64, "wavenumbers_cm-1": "127 128 182 351 439 460 1001 1003 1021 1352 1432 1436 2895 2944 2946", "poses_and_their_eV_above_it_on_the_structures_mesh": [["C to 3 Al", 0.0], ["C to 2 Al and 1 Cu", 0.88]], "structure_Å": "C1 0.00 0.00 1.31; C2 0.20 0.18 2.81; H3 -0.73 0.50 3.31; H4 0.96 0.94 3.05; H5 0.52 -0.75 3.30; Al(s) 1.49 -0.58 0.10; Al(s) -1.29 -1.29 0.40; Al(s) -0.58 1.49 0.11"}, "run_times": ["a search for a fragment's poses with the learned potential PET-MAD (93 atoms): 186 s on 16 vCPUs (AMD EPYC).", "relaxations with a learned potential, and not DFT (93 atoms): 10 s on one shared H100.", "rev-vdW-DF2 relaxation of a slab, 3 runs (88 to 93 atoms): 45 to 100 s each on 16 vCPUs (AMD EPYC).", "rev-vdW-DF2 single point on a slab, with a search for lower electronic states, 3 runs (88 to 93 atoms): 23 to 221 s each on 16 vCPUs (AMD EPYC).", "r²SCAN+rVV10 single point on a slab, with a search for lower electronic states, 2 runs (88 to 93 atoms): 96 to 109 s each on 16 vCPUs (AMD EPYC).", "optB88-vdW single point on a slab, with a search for lower electronic states, 2 runs (88 to 93 atoms): 29 to 31 s each on 16 vCPUs (AMD EPYC).", "RPBE single point on a slab, with a search for lower electronic states, 2 runs (88 to 93 atoms): 28 to 29 s each on 16 vCPUs (AMD EPYC).", "rev-vdW-DF2 force constants of an adsorbate by finite differences in the DFT code (93 atoms): 516 s on 16 vCPUs (AMD EPYC)."]}